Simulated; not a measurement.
{"material": "ScP on ZnO(0001)", "family": "contacts to zinc oxide and gallium oxide", "design": {"semiconductor": "ZnO", "face": "(0001)", "contact": "ScP"}, "name": "ScP on ZnO(0001)", "semiconductor": "ZnO", "semiconductor_face": "(0001)", "contact": "ScP", "contact_structure": "relaxed from COD 2310238", "contact_space_group": "Fm-3m", "spin": "none, so any magnetic order is left out", "terminating_element": null, "segregated_element": null, "method": "Periodic cells of alternating semiconductor and contact, each with two interfaces and its own orientation of the contact, which takes the strain. The learned potential PET-MAD chose each cell's endings and arrangement. Our DFT code then relaxed all but the semiconductor's middle in r²SCAN (PAW, 480 eV). A barrier joins r²SCAN's Fermi level to the bulk's HSE06 band edges through the electrostatic potential in that middle, with spin–orbit coupling in the valence edge. It is the named face's, and the interface energy is the mean of that face's and the opposite one's. The interface energy is against the bulk semiconductor and the strained contact, whose strain energy is the learned potential's, at the chemical potentials given, which are in the middle of any range that is left free, and against the pure element for any added atoms. That with no reservoir has each cell at the potentials that favour it least, of those that the two crystals allow. A relaxation has settled once its forces are under 0.12 eV/Å and the next step promises under 0.03 eV, or once they are under 0.35 eV/Å and two steps have gained under 0.03 eV.", "check_against_measurements": {"summary": "This method failed its comparison with measurements on such contacts. Against published electron barriers of 28 contacts on ZnO and β-Ga₂O₃, it was 0.57 eV off (root mean square), and 0.28 eV too low on average. The difference between two contacts was 0.75 eV off, which is worse than the 0.25 eV of predicting none, as it makes barriers vary with the metal far more than measured ones do. Compounds and interface energies are unchecked. That comparison came before the search was made to favour stoichiometric faces, and a rerun of most of its cases was still worse than predicting none. The calculated gaps of ZnO and β-Ga₂O₃ are only 2.50 and 4.19 eV, against a measured 3.35 (as quoted in Allen's thesis, University of Canterbury, 2008) and 4.88 (as quoted by Mock et al., Physical Review B 96, 245205, 2017), so hole barriers are probably too low. So these values are this method's, and aren't known to be a real contact's.", "properties": {}}, "notes": ["on this polar face the barrier is rough, as the potential's slope in the semiconductor's middle is followed in a straight line to the face", "every interface is clean and at 0 K; the search lets the outer 3 to 4 Å of each crystal mix, which for a reactive metal can take up most or all of the contact, as that may be only 11 Å thick", "the search is short and can miss the lowest arrangement, and the barriers have no image lowering or band bending", "the k-mesh is shifted to leave out the zone's centre, so states at a band's very edge aren't sampled; a negative barrier means that the Fermi level lies in the band, and its size is rough", "VASP supplied the band edges' small steps from the k-mesh to the true extrema, and the spin–orbit shift", "in choosing the cells, any more or less O than a stoichiometric face has was priced at whichever end of the semiconductor's range of chemical potentials favours it least", "the search could add or remove outer atoms, so the element that meets the contact needn't be the one that usually ends this face"], "caution": "Some of these results are doubtful; see the notes after them.", "electron_barrier_eV": -0.61, "hole_barrier_eV": 3.11, "hse06_band_gap_eV": 2.5, "interface_energy_J_per_m2": -2.49, "interface_energy_with_no_reservoir_J_per_m2": 0.77, "values_are": "means over the cells", "cells_without_a_result": 0, "barrier_standard_error_eV": 0.47, "barrier_standard_error_is": "from these cells' scatter", "chemical_potentials_against_the_elements_eV": {"Zn": -1.64, "O": -1.64, "Sc": -1.71, "P": -1.71}, "cells": [{"contact_face": "(111)", "contact_strains_percent": [-0.5, -0.5], "area_angstrom2": 36.3, "formula": "O36P11Sc15Zn32", "electron_barrier_eV": -1.08, "hole_barrier_eV": 3.58, "interface_energy_J_per_m2": -2.42, "rough_electron_barrier_at_the_opposite_face_eV": -0.03, "depth_of_the_deepest_atom_whose_bonding_differs_from_the_bulks_angstrom": 5.1, "k_mesh": [6, 6, 1], "largest_force_eV_per_angstrom": 0.086, "relaxation_settled": true, "thickest_mixed_layer_angstrom": 3.2, "contact_atoms": 26, "contact_atoms_over_3.6_angstrom_from_the_semiconductors": 9, "structure_from_the_learned_potential": {"lattice_angstrom": [[6.478, 0.0, 0.0], [-3.239, 5.61, 0.0], [4.262, -2.278, 35.546]], "species": ["Sc", "Sc", "Sc", "O", "P", "P", "Zn", "Sc", "Sc", "O", "O", "O", "O", "Zn", "Zn", "Zn", "O", "O", "O", "O", "Zn", "Zn", "Zn", "Zn", "O", "O", "O", "O", "Zn", "Zn", "Zn", "Zn", "O", "O", "O", "O", "Zn", "Zn", "Zn", "Zn", "O", "O", "O", "O", "Zn", "Zn", "Zn", "Zn", "O", "O", "O", "O", "Zn", "Zn", "Zn", "Zn", "O", "O", "O", "O", "Zn", "Zn", "Zn", "Zn", "Zn", "Zn", "Zn", "O", "O", "Zn", "O", "Sc", "O", "O", "O", "O", "Sc", "Sc", "Sc", "P", "P", "P", "Sc", "Sc", "Sc", "P", "P", "P", "Sc", "Sc", "Sc", "P", "P", "P"], "cartesian_positions_angstrom": [[0.199, 2.304, -15.019], [3.266, 4.178, -15.071], [3.241, 0.556, -15.078], [2.049, 1.964, -13.964], [5.466, 0.38, -13.438], [-1.024, 4.306, -13.62], [5.01, 2.408, -12.552], [1.5, 0.852, -12.322], [1.63, 4.747, -10.672], [1.59, 2.702, -10.929], [3.09, 0.117, -10.831], [4.841, 2.712, -10.633], [-3.04, 5.677, -10.683], [0.022, 1.909, -9.954], [-1.553, 4.566, -10.019], [3.182, 1.905, -9.995], [1.615, 4.682, -8.479], [0.007, 1.88, -8.05], [-1.602, 4.65, -8.091], [3.222, 1.883, -8.08], [3.207, 5.568, -7.545], [0.048, 5.584, -7.53], [1.619, 2.892, -7.502], [-1.629, 2.794, -7.414], [-0.012, -0.01, -5.589], [4.856, 2.803, -5.484], [0.015, 5.604, -5.578], [1.618, 2.829, -5.56], [1.621, 4.685, -4.876], [3.223, 1.861, -4.891], [-1.62, 4.689, -4.896], [0.012, 1.857, -4.896], [1.619, 4.675, -2.929], [3.239, 1.87, -2.929], [-1.619, 4.675, -2.929], [0.0, 1.87, -2.929], [0.0, 0.0, -2.296], [4.858, 2.805, -2.296], [0.0, 5.61, -2.296], [1.619, 2.805, -2.296], [0.0, 0.0, -0.316], [4.858, 2.805, -0.316], [0.0, 5.61, -0.316], [1.619, 2.805, -0.316], [1.619, 4.675, 0.316], [3.239, 1.87, 0.316], [-1.619, 4.675, 0.316], [0.0, 1.87, 0.316], [1.619, 4.675, 2.296], [3.239, 1.87, 2.296], [-1.619, 4.675, 2.296], [0.0, 1.87, 2.296], [0.0, 0.0, 2.929], [4.858, 2.805, 2.929], [0.0, 5.61, 2.929], [1.619, 2.805, 2.929], [-0.003, 0.048, 4.918], [4.865, 2.774, 4.951], [-0.004, 5.624, 4.944], [1.605, 2.775, 4.953], [1.635, 4.673, 5.437], [3.235, 1.869, 5.525], [-1.643, 4.672, 5.436], [-0.005, 1.862, 5.69], [-0.009, 5.477, 7.903], [-1.336, 2.72, 7.831], [1.331, 2.723, 7.827], [1.665, 4.643, 7.444], [-1.68, 4.639, 7.442], [-0.006, 0.179, 7.933], [3.233, 1.879, 7.758], [3.232, 1.896, 10.015], [-0.005, 0.028, 9.963], [1.48, 2.89, 9.941], [-1.481, 2.868, 9.943], [-0.018, 5.489, 9.985], [1.606, 4.685, 11.01], [-1.631, 4.669, 11.016], [0.005, 1.892, 11.019], [3.229, 1.924, 12.562], [-0.009, 3.772, 12.79], [-0.011, 0.028, 12.863], [2.171, 0.084, 14.309], [5.347, 1.903, 14.314], [2.176, 3.741, 14.317], [-2.162, 3.787, 15.831], [4.312, 0.032, 15.832], [1.06, 1.908, 15.83], [3.234, 1.904, 17.384], [-0.018, 3.784, 17.395], [-0.0, 0.042, 17.404], [2.177, 0.061, 18.952], [-1.087, 1.918, 18.942], [2.128, 3.752, 18.898]]}, "structure_relaxed_in_r2scan": {"lattice_angstrom": [[6.478, 0.0, 0.0], [-3.239, 5.61, 0.0], [4.281, -2.245, 35.519]], "species": ["Sc", "Sc", "Sc", "O", "P", "P", "Zn", "Sc", "Sc", "O", "O", "O", "O", "Zn", "Zn", "Zn", "O", "O", "O", "O", "Zn", "Zn", "Zn", "Zn", "O", "O", "O", "O", "Zn", "Zn", "Zn", "Zn", "O", "O", "O", "O", "Zn", "Zn", "Zn", "Zn", "O", "O", "O", "O", "Zn", "Zn", "Zn", "Zn", "O", "O", "O", "O", "Zn", "Zn", "Zn", "Zn", "O", "O", "O", "O", "Zn", "Zn", "Zn", "Zn", "Zn", "Zn", "Zn", "O", "O", "Zn", "O", "Sc", "O", "O", "O", "O", "Sc", "Sc", "Sc", "P", "P", "P", "Sc", "Sc", "Sc", "P", "P", "P", "Sc", "Sc", "Sc", "P", "P", "P"], "cartesian_positions_angstrom": [[0.197, 2.285, -15.029], [3.248, 4.157, -15.092], [3.217, 0.551, -15.085], [2.011, 1.929, -13.973], [5.428, 0.356, -13.389], [-1.05, 4.283, -13.606], [5.003, 2.396, -12.523], [1.497, 0.84, -12.332], [1.64, 4.766, -10.763], [1.604, 2.711, -10.931], [3.085, 0.118, -10.826], [4.851, 2.714, -10.599], [-3.023, 5.687, -10.668], [0.046, 1.916, -9.954], [-1.547, 4.573, -10.01], [3.18, 1.905, -9.994], [1.618, 4.697, -8.502], [0.016, 1.89, -8.046], [-1.598, 4.654, -8.081], [3.219, 1.89, -8.076], [3.201, 5.572, -7.564], [0.063, 5.586, -7.543], [1.622, 2.92, -7.512], [-1.625, 2.796, -7.422], [-0.009, -0.009, -5.592], [4.859, 2.803, -5.483], [0.018, 5.606, -5.58], [1.622, 2.834, -5.559], [1.625, 4.69, -4.881], [3.224, 1.864, -4.9], [-1.617, 4.693, -4.906], [0.016, 1.859, -4.905], [1.619, 4.675, -2.929], [3.239, 1.87, -2.929], [-1.619, 4.675, -2.929], [0.0, 1.87, -2.929], [0.0, 0.0, -2.296], [4.858, 2.805, -2.296], [0.0, 5.61, -2.296], [1.619, 2.805, -2.296], [0.0, 0.0, -0.316], [4.858, 2.805, -0.316], [0.0, 5.61, -0.316], [1.619, 2.805, -0.316], [1.619, 4.675, 0.316], [3.239, 1.87, 0.316], [-1.619, 4.675, 0.316], [0.0, 1.87, 0.316], [1.619, 4.675, 2.296], [3.239, 1.87, 2.296], [-1.619, 4.675, 2.296], [0.0, 1.87, 2.296], [0.0, 0.0, 2.929], [4.858, 2.805, 2.929], [0.0, 5.61, 2.929], [1.619, 2.805, 2.929], [0.0, 0.054, 4.924], [4.864, 2.764, 4.957], [-0.004, 5.622, 4.938], [1.611, 2.762, 4.952], [1.635, 4.668, 5.431], [3.236, 1.863, 5.563], [-1.641, 4.667, 5.434], [-0.004, 1.867, 5.681], [-0.015, 5.459, 7.918], [-1.316, 2.697, 7.851], [1.327, 2.724, 7.844], [1.652, 4.631, 7.428], [-1.681, 4.619, 7.432], [-0.021, 0.096, 7.961], [3.222, 1.858, 7.731], [3.243, 1.885, 10.025], [-0.004, 0.022, 9.948], [1.493, 2.877, 9.903], [-1.458, 2.826, 9.894], [-0.029, 5.483, 9.976], [1.61, 4.677, 10.995], [-1.646, 4.605, 11.01], [0.049, 1.879, 11.036], [3.24, 2.037, 12.526], [-0.004, 3.799, 12.79], [-0.001, 0.049, 12.858], [2.162, 0.108, 14.323], [5.356, 1.925, 14.334], [2.175, 3.775, 14.344], [-2.154, 3.816, 15.83], [4.311, 0.058, 15.827], [1.06, 1.93, 15.827], [3.242, 1.928, 17.366], [-0.018, 3.802, 17.383], [-0.002, 0.065, 17.386], [2.174, 0.082, 18.939], [-1.083, 1.94, 18.94], [2.133, 3.765, 18.881]]}}, {"contact_face": "(100)", "contact_strains_percent": [5.5, 1.5], "area_angstrom2": 45.4, "formula": "O45P14Sc21Zn40", "electron_barrier_eV": -0.14, "hole_barrier_eV": 2.64, "interface_energy_J_per_m2": -2.56, "rough_electron_barrier_at_the_opposite_face_eV": -0.57, "depth_of_the_deepest_atom_whose_bonding_differs_from_the_bulks_angstrom": 5.3, "k_mesh": [6, 4, 1], "largest_force_eV_per_angstrom": 0.087, "relaxation_settled": true, "thickest_mixed_layer_angstrom": 3.4, "contact_atoms": 35, "contact_atoms_over_3.6_angstrom_from_the_semiconductors": 14, "structure_from_the_learned_potential": {"lattice_angstrom": [[0.0, 5.61, 0.0], [-8.097, -2.805, 0.0], [-3.977, 0.414, 37.733]], "species": ["Sc", "Sc", "P", "Sc", "P", "P", "O", "O", "Sc", "Zn", "Sc", "Sc", "Zn", "O", "O", "O", "Zn", "Zn", "Zn", "Sc", "O", "O", "O", "O", "O", "Zn", "Zn", "Zn", "Zn", "Zn", "O", "O", "O", "O", "O", "Zn", "Zn", "Zn", "Zn", "Zn", "O", "O", "O", "O", "O", "Zn", "Zn", "Zn", "Zn", "Zn", "O", "O", "O", "O", "O", "Zn", "Zn", "Zn", "Zn", "Zn", "O", "O", "O", "O", "O", "Zn", "Zn", "Zn", "Zn", "Zn", "O", "O", "O", "O", "O", "Zn", "Zn", "Zn", "Zn", "Zn", "Zn", "Zn", "Zn", "Zn", "O", "O", "O", "Zn", "Sc", "O", "O", "Sc", "O", "O", "O", "Sc", "O", "Sc", "Sc", "P", "O", "P", "Sc", "P", "P", "P", "Sc", "Sc", "Sc", "P", "Sc", "P", "Sc", "P", "Sc", "P", "Sc", "P", "Sc", "P"], "cartesian_positions_angstrom": [[-0.117, 1.23, -15.136], [-2.794, 3.909, -15.091], [-2.81, 1.099, -15.003], [-5.458, 1.124, -14.96], [-0.049, 4.029, -14.846], [-5.514, -1.718, -14.783], [-0.365, 1.318, -13.101], [-2.588, 3.963, -13.024], [-2.217, 0.343, -12.52], [-4.405, 3.576, -12.424], [-0.877, 3.146, -12.291], [-7.062, 2.952, -12.282], [-5.202, 0.805, -12.008], [-0.749, 4.934, -11.413], [-1.785, 1.82, -10.98], [-6.922, -2.074, -10.392], [-3.703, 1.928, -10.282], [-5.163, -0.942, -10.221], [-6.277, 1.533, -9.921], [-0.728, 0.652, -9.687], [-1.502, 4.852, -8.296], [-3.198, 1.899, -8.324], [-4.863, -0.979, -8.249], [-0.092, 1.772, -8.089], [-6.489, 1.787, -8.009], [-1.64, 2.945, -7.623], [-3.246, 0.016, -7.616], [-4.814, 2.779, -7.524], [-6.514, -0.144, -7.5], [-8.024, 2.721, -7.227], [-6.48, -0.029, -5.546], [-3.249, 0.008, -5.637], [-4.839, 2.802, -5.569], [0.002, -0.004, -5.355], [-1.638, 2.844, -5.636], [-0.04, 1.924, -4.881], [-4.845, -0.94, -4.899], [-6.422, 1.834, -4.873], [-1.681, 4.67, -4.876], [-3.216, 1.863, -4.911], [0.0, 1.87, -2.929], [-4.858, -0.935, -2.929], [-6.478, 1.87, -2.929], [-1.619, 4.675, -2.929], [-3.239, 1.87, -2.929], [-6.478, 0.0, -2.296], [-3.239, 0.0, -2.296], [-4.858, 2.805, -2.296], [0.0, 0.0, -2.296], [-1.619, 2.805, -2.296], [-6.478, 0.0, -0.316], [-3.239, 0.0, -0.316], [-4.858, 2.805, -0.316], [0.0, 0.0, -0.316], [-1.619, 2.805, -0.316], [0.0, 1.87, 0.316], [-4.858, -0.935, 0.316], [-6.478, 1.87, 0.316], [-1.619, 4.675, 0.316], [-3.239, 1.87, 0.316], [0.0, 1.87, 2.296], [-4.858, -0.935, 2.296], [-6.478, 1.87, 2.296], [-1.619, 4.675, 2.296], [-3.239, 1.87, 2.296], [-6.478, 0.0, 2.929], [-3.239, 0.0, 2.929], [-4.858, 2.805, 2.929], [0.0, 0.0, 2.929], [-1.619, 2.805, 2.929], [-6.481, 0.037, 4.945], [-3.241, -0.012, 4.886], [-4.903, 2.766, 4.988], [0.041, 0.006, 4.926], [-1.604, 2.829, 4.883], [0.017, 1.889, 5.534], [-4.867, -0.96, 5.504], [-6.519, 1.86, 5.786], [-1.593, 4.715, 5.5], [-3.207, 1.903, 5.5], [-1.106, 1.018, 7.607], [-6.907, -0.438, 7.835], [-1.745, 4.074, 7.858], [-3.628, 0.798, 7.627], [-4.924, -0.644, 7.493], [-6.89, 1.557, 7.782], [-2.855, 3.038, 9.012], [-4.52, 3.837, 9.042], [-7.279, 2.234, 9.593], [-6.269, 4.014, 9.664], [-0.592, 0.903, 10.287], [-2.117, 2.308, 10.708], [-0.604, 3.761, 10.789], [-6.081, 1.097, 10.761], [-3.064, 0.454, 11.142], [-7.233, -0.596, 11.175], [-3.884, 3.096, 11.6], [-1.337, 5.396, 11.913], [-4.628, 1.155, 12.089], [-4.82, 4.114, 12.534], [-1.252, 1.723, 12.676], [-6.706, 3.056, 12.966], [-1.428, 1.722, 14.639], [-1.352, 4.477, 14.678], [-6.755, -1.242, 14.755], [-4.1, 1.539, 14.794], [-3.97, 4.43, 14.998], [-6.767, 1.474, 15.016], [-6.779, -1.342, 17.477], [-4.059, 4.358, 17.545], [-4.022, 1.562, 17.436], [-1.349, 1.58, 17.458], [-1.367, 4.39, 17.455], [-6.77, 1.499, 17.52], [-6.774, 1.529, 20.116], [-4.05, 1.569, 20.047], [-4.038, 4.385, 20.158], [-1.367, 4.349, 20.125], [-1.364, 1.538, 20.117], [-6.763, -1.279, 20.068]]}, "structure_relaxed_in_r2scan": {"lattice_angstrom": [[0.0, 5.61, 0.0], [-8.097, -2.805, 0.0], [-4.001, 0.434, 37.659]], "species": ["Sc", "Sc", "P", "Sc", "P", "P", "O", "O", "Sc", "Zn", "Sc", "Sc", "Zn", "O", "O", "O", "Zn", "Zn", "Zn", "Sc", "O", "O", "O", "O", "O", "Zn", "Zn", "Zn", "Zn", "Zn", "O", "O", "O", "O", "O", "Zn", "Zn", "Zn", "Zn", "Zn", "O", "O", "O", "O", "O", "Zn", "Zn", "Zn", "Zn", "Zn", "O", "O", "O", "O", "O", "Zn", "Zn", "Zn", "Zn", "Zn", "O", "O", "O", "O", "O", "Zn", "Zn", "Zn", "Zn", "Zn", "O", "O", "O", "O", "O", "Zn", "Zn", "Zn", "Zn", "Zn", "Zn", "Zn", "Zn", "Zn", "O", "O", "O", "Zn", "Sc", "O", "O", "Sc", "O", "O", "O", "Sc", "O", "Sc", "Sc", "P", "O", "P", "Sc", "P", "P", "P", "Sc", "Sc", "Sc", "P", "Sc", "P", "Sc", "P", "Sc", "P", "Sc", "P", "Sc", "P"], "cartesian_positions_angstrom": [[-0.103, 1.231, -15.095], [-2.764, 3.902, -15.066], [-2.789, 1.121, -14.968], [-5.437, 1.091, -14.925], [-0.03, 4.037, -14.799], [-5.493, -1.744, -14.707], [-0.322, 1.332, -13.06], [-2.583, 3.993, -12.99], [-2.187, 0.371, -12.542], [-4.443, 3.855, -12.436], [-0.874, 3.166, -12.305], [-7.05, 2.923, -12.284], [-5.193, 0.765, -12.001], [-0.754, 4.944, -11.403], [-1.808, 1.841, -10.971], [-6.938, -2.161, -10.343], [-3.7, 1.985, -10.319], [-5.287, -0.958, -10.19], [-6.22, 1.526, -9.921], [-0.753, 0.623, -9.708], [-1.51, 4.843, -8.288], [-3.2, 1.9, -8.326], [-4.87, -1.001, -8.234], [-0.098, 1.761, -8.095], [-6.487, 1.777, -7.995], [-1.637, 2.938, -7.634], [-3.263, 0.015, -7.636], [-4.812, 2.757, -7.522], [-6.522, -0.147, -7.514], [-8.022, 2.729, -7.237], [-6.484, -0.039, -5.545], [-3.251, 0.005, -5.641], [-4.839, 2.793, -5.558], [-0.002, -0.011, -5.361], [-1.636, 2.838, -5.634], [-0.04, 1.916, -4.887], [-4.846, -0.945, -4.907], [-6.426, 1.827, -4.88], [-1.683, 4.667, -4.884], [-3.214, 1.858, -4.917], [0.0, 1.87, -2.929], [-4.858, -0.935, -2.929], [-6.478, 1.87, -2.929], [-1.619, 4.675, -2.929], [-3.239, 1.87, -2.929], [-6.478, 0.0, -2.296], [-3.239, 0.0, -2.296], [-4.858, 2.805, -2.296], [0.0, 0.0, -2.296], [-1.619, 2.805, -2.296], [-6.478, 0.0, -0.316], [-3.239, 0.0, -0.316], [-4.858, 2.805, -0.316], [0.0, 0.0, -0.316], [-1.619, 2.805, -0.316], [0.0, 1.87, 0.316], [-4.858, -0.935, 0.316], [-6.478, 1.87, 0.316], [-1.619, 4.675, 0.316], [-3.239, 1.87, 0.316], [0.0, 1.87, 2.296], [-4.858, -0.935, 2.296], [-6.478, 1.87, 2.296], [-1.619, 4.675, 2.296], [-3.239, 1.87, 2.296], [-6.478, 0.0, 2.929], [-3.239, 0.0, 2.929], [-4.858, 2.805, 2.929], [0.0, 0.0, 2.929], [-1.619, 2.805, 2.929], [-6.485, 0.012, 4.941], [-3.213, -0.025, 4.885], [-4.904, 2.746, 4.977], [0.056, -0.009, 4.92], [-1.589, 2.793, 4.882], [0.021, 1.857, 5.588], [-4.854, -0.974, 5.489], [-6.516, 1.835, 5.808], [-1.568, 4.678, 5.493], [-3.208, 1.901, 5.527], [-1.17, 1.071, 7.69], [-6.894, -0.478, 7.849], [-1.809, 4.162, 7.859], [-3.633, 0.731, 7.613], [-4.918, -0.687, 7.471], [-6.83, 1.51, 7.796], [-2.844, 3.09, 9.015], [-4.532, 3.834, 9.077], [-7.3, 2.233, 9.587], [-6.301, 4.035, 9.645], [-0.63, 0.935, 10.224], [-2.137, 2.322, 10.725], [-0.631, 3.792, 10.77], [-6.114, 1.096, 10.771], [-3.073, 0.481, 11.191], [-7.291, -0.575, 11.196], [-3.93, 3.113, 11.534], [-1.328, 5.426, 11.919], [-4.665, 1.162, 12.103], [-4.825, 4.1, 12.495], [-1.172, 1.756, 12.626], [-6.702, 3.056, 12.901], [-1.415, 1.757, 14.612], [-1.348, 4.513, 14.627], [-6.729, -1.199, 14.674], [-4.084, 1.563, 14.759], [-3.976, 4.426, 14.974], [-6.771, 1.515, 14.986], [-6.765, -1.289, 17.446], [-4.047, 4.368, 17.506], [-4.027, 1.567, 17.411], [-1.34, 1.594, 17.401], [-1.35, 4.402, 17.437], [-6.76, 1.536, 17.481], [-6.768, 1.547, 20.065], [-4.038, 1.583, 20.021], [-4.04, 4.4, 20.113], [-1.362, 4.358, 20.101], [-1.353, 1.55, 20.047], [-6.756, -1.252, 20.035]]}}], "notes_on_the_results": {"notes": ["in cells 1 and 2 one or more of the contact's atoms have at least four O neighbours, as in their oxide, which the mixed layer's thickness can miss; the barrier is that of this reacted interface", "in cells 1 and 2 the two interfaces together hold much more O than the semiconductor's formula gives, as the search could add and remove atoms; a real contact with less O to draw on could have another barrier", "at electron barriers under 0.37 eV the Fermi level is inside r²SCAN's own conduction band, whose electrons may hold the barrier up", "in all of its cells the two crystals have mixed, so the interface isn't abrupt: the barrier there is that of the mixed layer found, and not of the contact's own crystal and face, and the interface energy includes the heat of that reaction, as far as this thin cell and short search let it go", "the search could add or remove atoms at the chemical potentials given, as if from a reservoir, and the interface energy includes what that gained; had the two crystals been their only source, with pure elements left over, the same cells would give 0.77 J/m², or less if those elements reacted in turn"]}, "run_times": ["structure search with the learned potential PET-MAD, 2 runs (94 to 120 atoms): 535 to 679 s each on 16 vCPUs (AMD EPYC).", "r²SCAN relaxation in our DFT code, 2 runs (94 to 120 atoms): 54 to 121 s each on 16 vCPUs (AMD EPYC).", "r²SCAN single point in our DFT code (94 atoms): 216 s on 16 vCPUs (AMD EPYC).", "r²SCAN single point in our DFT code (120 atoms): 103 s on 16 vCPUs (AMD EPYC)."]}